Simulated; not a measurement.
{"formula": "Ba2TaO5", "space_group": "Pnma", "property": "surface energy and band edges", "of": {"face": "(1 0 1)", "termination": "2 O, with Ba at 0.19 Å beneath it as cut"}, "method": {"name": "r²SCAN on a slab, with HSE06 for the band edges that are marked so", "program": "dft", "known_error": "Magnets with a gap are untested, and on ten faces of other crystals ionisation energies were on average 0.8 eV too low in r²SCAN and 0.4 eV off in HSE06, and up to 1.7 and 1.1 too low."}, "notes": ["The slab was started in the crystal's magnetic order, and no other was tried at the face.", "The band edges are the crystal's own, and leave out the face's states in the gap.", "The moments are sizes, for each element's outermost atoms, however deep those lie. Each is within a sphere whose radius is about 0.4 of its atom's shortest bond, so a change in that bond at the face changes the value by that alone.", "The cut breaks 19.8 Ba–O (2.64 to 3.01 Å) bonds per nm², for the two new faces together.", "The slab's atoms weren't shaken in DFT, so any distortion that orders the orbitals at the face may have been missed. In our tests with a U on six faces whose ions have a choice of orbitals, shaking lowered two surface energies, by 12 and 23%.", "The slab is bare and stoichiometric. A learned potential (PET-OMat) chose its cut and starting positions, from which r²SCAN relaxed it, with its middle held. A reconstruction may have been missed.", "The values leave out spin–orbit coupling.", "The remaining notes are on the crystal's structure and ground state.", "Where the moments lie on non-metals, the gap in r²SCAN can be far narrower than a hybrid functional's.", "r²SCAN can choose the wrong magnetic order, or give one to a crystal that really has none."], "caution": "Some of these results are doubtful; see the notes after them.", "values": {"surface_energy_J_per_m2": 0.58, "ionisation_energy_eV": 5.46, "electron_affinity_eV": 4.37, "ionisation_energy_hse06_eV": 6.23, "electron_affinity_hse06_eV": 3.98, "gap_at_face_eV": 0.42, "filled_surface_states_above_valence_top_eV": 0.45, "empty_surface_states_below_conduction_bottom_eV": 0.23, "tensile_surface_stress_averaged_over_directions_N_per_m": 0.1, "outer_atoms_move_out_from_slab_middle_A": {"O": -0.12}, "moment_within_spheres_of_topmost_atoms_μB": {"O": 0.02}, "their_moment_within_spheres_in_the_crystal_μB": {"O": 0.01}}, "structure": {"cell": {"a": 7.632, "b": 5.863, "c": 11.457}, "sites": [["Ba", "4c", 0.0205, 0.25, 0.2165], ["Ba", "4c", 0.3346, 0.25, 0.9158], ["Ta", "4c", 0.3034, 0.25, 0.5623], ["O", "4a", 0, 0, 0], ["O", "4c", 0.2248, 0.25, 0.402], ["O", "4c", 0.4955, 0.25, 0.6763], ["O", "8d", 0.1685, 0.0059, 0.6171]], "relaxed_in": "r²SCAN", "starting_structure": "a calculated one from the Alexandria database", "slab": {"atoms": 96, "thickness_A": 19.1, "surface_cell": {"a": 5.86, "b": 13.77, "gamma": 90.0}}}, "ground_state": {"method": "r²SCAN", "program": "dft", "energy_above_hull_meV_per_atom": 86, "magnetic_order": "ferromagnetic", "kind_of_order_is_decided_in_this_method": false}, "notes_on_the_results": {"notes": ["Another cut of this face, which the learned potential puts about as low or lower, wasn't calculated to the end or failed a check.", "The remaining notes are on the crystal's structure and ground state.", "The magnetic order is undecided, since the lowest states are too close to rank with confidence."]}, "run_times": {"this_property": ["The learned potential PET-OMat, first guess at the structure, which DFT may not use (32 atoms): 11 s on 4 vCPUs (AMD EPYC).", "The learned potential PET-OMat, screening and relaxations of candidate slabs, 4 runs: from 2.1 min (at most 96 atoms, 1 face) to 16 min (at most 96 atoms, 11 faces) on 16 vCPUs (AMD EPYC), summing to 32 min.", "r²SCAN relaxation in a fixed cell, 6 runs (spin-polarised, cell with vacuum): from 31 s (32 atoms, 9 k-points, 7 steps) to 2.7 min (96 atoms, 8 k-points, 7 steps) on 16 vCPUs (AMD EPYC), summing to 10 min.", "r²SCAN single point, 15 runs (spin-polarised): from 16 s (32 atoms, 36 k-points) to 23 min (96 atoms, 40 k-points, cell with vacuum) on 16 vCPUs (AMD EPYC), summing to 39 min.", "r²SCAN single point (32 atoms, 6 k-points, spin-polarised, cell with vacuum): 61 s on 4 vCPUs (AMD EPYC).", "r²SCAN single point with band energies, 3 runs (spin-polarised, cell with vacuum): from 2.8 min (64 atoms, 12 k-points, bands at 22 k-points) to 6.4 min (96 atoms, 15 k-points, bands at 18 k-points) on 16 vCPUs (AMD EPYC), summing to 13 min.", "r²SCAN single point with band energies (32 atoms, 18 k-points, bands at 1 k-point, spin-polarised): 31 s on 4 vCPUs (AMD EPYC).", "HSE06 single point with band energies (32 atoms, 18 k-points, bands at 5 k-points, spin-polarised): 48 s on 16 vCPUs (AMD EPYC).", "HSE06 single point, 3 runs (6 k-points, spin-polarised, cell with vacuum): from 2.1 min (32 atoms) to 7.7 min (64 atoms) on 16 vCPUs (AMD EPYC), summing to 16 min.", "Together these used 30 vCPU-hours.", "These runs were for 4 cuts of its faces together."]}}